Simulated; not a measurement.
{"formula": "Ni9Sn2Te", "space_group": "P4/mmm", "property": "orbital make-up of the electronic states", "method": {"name": "r²SCAN, with Löwdin's projections of the states", "program": "our DFT code", "known_error": "In our tests on 61 crystals, our DFT code and VASP agreed within 0.05 eV on a centre and 1 point on a share nine times in ten, but another choice of orbitals often changes a share by 10 to 60% of itself, and typically moves a centre by 0.1 eV, or by 0.3 for an early metal's d and 0.7 for a metal's p."}, "notes": ["Our DFT code projects the states on free atoms' orbitals, made orthogonal by Löwdin's method, and our own script averages over energy, so counts and shares are approximate.", "A shell's centre is the mean energy of the middle 80% of its filled states, over all its element's atoms, and its marks are the means around their 10% and 90% points. Its count includes its share of the bonds, so a formally empty shell has one too.", "Energies are from the Fermi level, and states are counted down to −12 eV, or −17 for Sn 5s, Sn 5p, Te 5s and Te 5p. A shell may have gaps between its marks, so its centre is a mean and needn't be a level. Weight in a distant band can pull a mark far out, and the centre too.", "Densities of states are of both spins, and are converged to about 5%, except beside narrow peaks and in dips. Those at the Fermi level are averaged over about 0.1 eV, so beside a steep edge they take in its tail.", "The rest of the states lies in shells that aren't named, such as most elements' outer s, or in no orbital, as between the atoms. Most metals' empty p shells aren't projected on, so their neighbours' counts and shares take in part of that weight.", "These states are calculated without spin–orbit coupling, which would split Sn 5p and Te 5p."], "caution": "The crystal's structure or ground state is in some doubt; see the notes after the results.", "structure": {"cell": {"a": 3.696, "c": 11.078}, "sites": [["Ni", "1a", 0, 0, 0], ["Ni", "2e", 0, 0.5, 0.5], ["Ni", "2g", 0, 0, 0.3318], ["Ni", "4i", 0, 0.5, 0.1663], ["Sn", "2h", 0.5, 0.5, 0.335], ["Te", "1c", 0.5, 0.5, 0]], "relaxed_in": "r²SCAN", "starting_structure": "a calculated one from the Alexandria database"}, "values": {"filled_shells": {"Ni 3d": {"electrons_per_atom": 8.9, "centre_eV": -1.93, "lower_mark_eV": -3.7, "upper_mark_eV": -0.7}, "Sn 5s": {"electrons_per_atom": 1.5, "centre_eV": -8.76, "lower_mark_eV": -10.8, "upper_mark_eV": -3.4}, "Sn 5p": {"electrons_per_atom": 3.0, "centre_eV": -4.69, "lower_mark_eV": -7.4, "upper_mark_eV": -2.3}, "Te 5s": {"electrons_per_atom": 1.7, "centre_eV": -13.69, "lower_mark_eV": -14.9, "upper_mark_eV": -6.5}, "Te 5p": {"electrons_per_atom": 4.1, "centre_eV": -6.39, "lower_mark_eV": -8.3, "upper_mark_eV": -3.0}}, "states_at_the_fermi_level_per_eV_per_atom": 0.62, "mean_states_per_eV_per_atom_in_ranges_from_the_fermi_level": {"−1.5 to 0 eV": 1.99, "−0.3 to 0 eV": 0.63, "0 to 0.3 eV": 0.75, "0 to 1.5 eV": 0.46}, "shares_at_the_fermi_level_percent": {"Ni 3d": 81, "Te 5p": 9, "Sn 5p": 5, "the rest": 4}, "states_at_the_fermi_level_per_eV_per_atom_of_its_element": {"Ni 3d": 0.67, "Sn 5s": 0.014, "Sn 5p": 0.19, "Te 5s": 0.034, "Te 5p": 0.67}}, "ground_state": {"method": "r²SCAN", "program": "our DFT code", "energy_above_hull_meV_per_atom": 81, "magnetic_order": "none", "kind_of_order_is_decided_in_this_method": false}, "notes_on_the_results": {"notes": ["Within 1.5 eV of the Fermi level the density of states, per eV and atom and averaged over about 0.1 eV, is highest (4.32) at −1.35 eV. It stays above half of that from −1.63 to −0.88 eV, which reaches beyond those 1.5 eV. Within 1.5 eV of the Fermi level it is lowest (0.27) at +1.40 eV.", "The remaining notes are on the crystal's structure and ground state.", "The magnetic order is undecided, since the lowest states are too close to rank with confidence."]}, "run_times": {"this_property": ["Our DFT code, r²SCAN single point with density of states (12 atoms, 400 k-points, 1,944-point k-mesh for the density of states): 56 s on 16 vCPUs (Intel Xeon)."]}}